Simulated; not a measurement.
{"formula": "Li2V2Se3S", "space_group": "P3m1", "property": "band gap", "method": {"name": "HSE06, without phonons or spin–orbit coupling", "program": "dft", "known_error": "In our tests on 44 magnetic insulators of 3d metals, HSE06 missed the measured gap, mostly an edge of absorption, by 0.7 eV on average, and was usually too wide."}, "notes": ["Whether the gap is direct is judged in the zone of the magnetic cell, which is 4 times as large as the crystal's primitive cell and folds its bands.", "HSE06 can open a false gap in a magnetic chalcogenide, pnictide or intermetallic compound of V, Cr, Fe, Co or Ni that is really a metal, or make a real gap far too wide: in one of our tests three times the measured one.", "The remaining notes are on the crystal's structure and ground state.", "r²SCAN can choose the wrong magnetic order, or give one to a crystal that really has none."], "caution": "The crystal's structure or ground state is in some doubt; see the notes after the results.", "values": {"band_gap_eV": 1.23, "gap_type": "indirect", "least_direct_gap_eV": 1.36}, "structure": {"cell": {"a": 3.464, "c": 13.176}, "sites": [["Li", "1a", 0, 0, 0], ["Li", "1a", 0, 0, 0.4911], ["V", "1a", 0, 0, 0.2322], ["V", "1a", 0, 0, 0.7433], ["Se", "1b", "1/3", "2/3", 0.624], ["Se", "1b", "1/3", "2/3", 0.8621], ["Se", "1c", "2/3", "1/3", 0.3529], ["S", "1c", "2/3", "1/3", 0.1236]], "relaxed_in": "r²SCAN", "starting_structure": "a calculated one from the Open Quantum Materials Database"}, "ground_state": {"method": "r²SCAN", "program": "dft", "energy_above_hull_meV_per_atom": 59, "band_gap_eV": 0.18, "magnetic_order": "antiferromagnetic"}, "notes_on_the_results": {"notes": ["The remaining notes are on the crystal's structure and ground state.", "A non-collinear magnetic order, of which none was calculated, is likely to be lower.", "In its magnetic order, a distortion shifts atoms by up to 0.02 Å, which is averaged out in the structure that is given.", "Calculated moments can open a gap as narrow as this crystal's in one that is really a metal, as r²SCAN's do in TaSe₂, though a real gap may also be wider."]}, "run_times": {"this_property": ["HSE06 single point with band energies (32 atoms, 12 k-points, bands at 6 k-points, spin-polarised): 3.1 min on 32 vCPUs (Intel Xeon)."]}}